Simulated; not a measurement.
{"material": "amorphous Y₀.₈B₀.₂O₁.₀₉N₀.₂₇ on GaN", "family": "amorphous insulators on GaN and silicon carbide", "design": {"channel": "GaN", "host": "Y", "guest": "B", "share": 0.2, "nitrogen": 0.2}, "what": "one periodic stack of amorphous Y₀.₈B₀.₂O₁.₀₉N₀.₂₇ and GaN(0001), with two interfaces", "formula": "Ga120Y37B9H18N134O57", "method": "Quenched from the melt with the learned potential PET-MAD, and partly relaxed in r²SCAN with the channel's inner planes held. The barriers use this stack's line-up, HSE06 edges for the channel, and dielectric-dependent PBE0 edges for the vibrating glass. The channel is two mirrored halves, whose backs are capped with hydrogen and face each other across a gap.", "check_against_measurements": {"summary": "Barriers for holes were compared with 18 photoemission values from three groups, mostly of simple oxides on GaN. A change of insulator within one group's values was 0.63 eV off, against 1.03 eV for predicting no change, but among the metal oxides alone it was hardly better than predicting no change. Barriers for electrons failed the same check (1.6 eV off, no better than no change), and oxynitrides, the interface's own dipole and the other properties are unchecked.", "properties": {"barrier for holes": {"bar": "missed, with an error in a change of 0.63 eV, where 0.5 was allowed and predicting no change gives 1.03", "least_change_taken_as_resolved": "0.65 eV"}}, "failed": {"barrier for electrons": "an error in a change of 1.63 eV, against a bar of 0.50 and 1.60 for predicting no change"}}, "known_limit": "Against 12 measured cases on GaN and SiC, ten of this method's conduction edges were within about 0.8 eV, as often high as low. MgO's was about 3 eV too low, and that of an oxide of Al and Ti 1.5 eV too high. So a change in the barrier for electrons between insulators was no better than predicting none.", "caveats": ["By our own rule, a cell is partly crystallised if its cations' strongest Bragg peak is over half a perfect crystal's. Glassy ones have 0.15 to 0.4 of it, and some lie between.", "The hybrid's gaps of these glasses can miss those of real films by about 2 eV either way. Silica's is 9.9 eV against a measured 8.9 (Afanas'ev and Stesmans, 2000), and MgO's barriers on GaN are 2.3 eV for holes and 0.1 for electrons, against a measured 1.2 and 2.8 (Supardan and colleagues, 2019)."], "quench_ps": 13.8, "partly_crystallised": false, "strongest_bragg_peak_of_the_cations": 0.235, "barriers_ev": {"electrons": 1.15, "holes": 0.327}, "r2scan_gap_at_one_k_point_ev": 1.759, "largest_force_left_ev_angstrom": 0.094, "structure_from_learned_potential": {"lattice_angstrom": [[9.567, 5.524, 0.0], [-9.567, 5.524, 0.0], [0.0, 0.0, 46.528]], "sites_fractional": [["Ga", 0.0079, 0.5115, 0.6041], ["Ga", 0.1933, 0.8417, 0.6059], ["Ga", 0.0006, 0.0017, 0.6062], ["Ga", 0.1589, 0.3469, 0.6056], ["Ga", 0.3684, 0.6812, 0.6021], ["Ga", 0.335, 0.1788, 0.6077], ["Ga", 0.5078, 0.5018, 0.6061], ["Ga", 0.6538, 0.8286, 0.6038], ["Ga", 0.475, 0.9918, 0.6002], ["Ga", 0.6729, 0.334, 0.6027], ["Ga", 0.8397, 0.6709, 0.5965], ["Ga", 0.8269, 0.1621, 0.6014], ["N", 0.1831, 0.6706, 0.5906], ["N", 0.326, 0.0148, 0.5872], ["N", 0.1634, 0.1748, 0.5922], ["N", 0.3419, 0.5015, 0.59], ["N", 0.5064, 0.8482, 0.5847], ["N", 0.506, 0.3374, 0.5904], ["N", 0.6704, 0.6694, 0.5899], ["N", 0.8295, 0.9927, 0.5897], ["N", 0.6569, 0.1594, 0.5898], ["N", 0.8382, 0.504, 0.5884], ["N", 0.0129, 0.8374, 0.5929], ["N", 0.9896, 0.3355, 0.5888], ["Ga", 0.1692, 0.6673, 0.5481], ["Ga", 0.3323, 0.0026, 0.5465], ["Ga", 0.1672, 0.1684, 0.5493], ["Ga", 0.3341, 0.4993, 0.5479], ["Ga", 0.5005, 0.8348, 0.5448], ["Ga", 0.4996, 0.333, 0.5483], ["Ga", 0.6647, 0.6663, 0.547], ["Ga", 0.8327, 0.9984, 0.5477], ["Ga", 0.6651, 0.1649, 0.5472], ["Ga", 0.834, 0.4986, 0.5464], ["Ga", 0.0046, 0.8369, 0.5477], ["Ga", 0.9995, 0.3338, 0.5473], ["N", 0.0, 0.5, 0.5335], ["N", 0.1667, 0.8333, 0.5335], ["N", 0.0, 0.0, 0.5335], ["N", 0.1667, 0.3333, 0.5335], ["N", 0.3333, 0.6667, 0.5335], ["N", 0.3333, 0.1667, 0.5335], ["N", 0.5, 0.5, 0.5335], ["N", 0.6667, 0.8333, 0.5335], ["N", 0.5, 0.0, 0.5335], ["N", 0.6667, 0.3333, 0.5335], ["N", 0.8333, 0.6667, 0.5335], ["N", 0.8333, 0.1667, 0.5335], ["Ga", 0.0, 0.5, 0.4914], ["Ga", 0.1667, 0.8333, 0.4914], ["Ga", 0.0, 0.0, 0.4914], ["Ga", 0.1667, 0.3333, 0.4914], ["Ga", 0.3333, 0.6667, 0.4914], ["Ga", 0.3333, 0.1667, 0.4914], ["Ga", 0.5, 0.5, 0.4914], ["Ga", 0.6667, 0.8333, 0.4914], ["Ga", 0.5, 0.0, 0.4914], ["Ga", 0.6667, 0.3333, 0.4914], ["Ga", 0.8333, 0.6667, 0.4914], ["Ga", 0.8333, 0.1667, 0.4914], ["N", 0.1667, 0.6667, 0.4776], ["N", 0.3333, 1.0, 0.4776], ["N", 0.1667, 0.1667, 0.4776], ["N", 0.3333, 0.5, 0.4776], ["N", 0.5, 0.8333, 0.4776], ["N", 0.5, 0.3333, 0.4776], ["N", 0.6667, 0.6667, 0.4776], ["N", 0.8333, 1.0, 0.4776], ["N", 0.6667, 0.1667, 0.4776], ["N", 0.8333, 0.5, 0.4776], ["N", 0.0, 0.8333, 0.4776], ["N", 1.0, 0.3333, 0.4776], ["Ga", 0.1667, 0.6667, 0.4356], ["Ga", 0.3333, 1.0, 0.4356], ["Ga", 0.1667, 0.1667, 0.4356], ["Ga", 0.3333, 0.5, 0.4356], ["Ga", 0.5, 0.8333, 0.4356], ["Ga", 0.5, 0.3333, 0.4356], ["Ga", 0.6667, 0.6667, 0.4356], ["Ga", 0.8333, 1.0, 0.4356], ["Ga", 0.6667, 0.1667, 0.4356], ["Ga", 0.8333, 0.5, 0.4356], ["Ga", 0.0, 0.8333, 0.4356], ["Ga", 1.0, 0.3333, 0.4356], ["N", 0.0, 0.5, 0.4218], ["N", 0.1667, 0.8333, 0.4218], ["N", 0.0, 0.0, 0.4218], ["N", 0.1667, 0.3333, 0.4218], ["N", 0.3333, 0.6667, 0.4218], ["N", 0.3333, 0.1667, 0.4218], ["N", 0.5, 0.5, 0.4218], ["N", 0.6667, 0.8333, 0.4218], ["N", 0.5, 0.0, 0.4218], ["N", 0.6667, 0.3333, 0.4218], ["N", 0.8333, 0.6667, 0.4218], ["N", 0.8333, 0.1667, 0.4218], ["Ga", 0.0, 0.5, 0.3797], ["Ga", 0.1667, 0.8333, 0.3797], ["Ga", 0.0, 0.0, 0.3797], ["Ga", 0.1667, 0.3333, 0.3797], ["Ga", 0.3333, 0.6667, 0.3797], ["Ga", 0.3333, 0.1667, 0.3797], ["Ga", 0.5, 0.5, 0.3797], ["Ga", 0.6667, 0.8333, 0.3797], ["Ga", 0.5, 0.0, 0.3797], ["Ga", 0.6667, 0.3333, 0.3797], ["Ga", 0.8333, 0.6667, 0.3797], ["Ga", 0.8333, 0.1667, 0.3797], ["N", 0.1667, 0.6667, 0.366], ["N", 0.3333, 1.0, 0.366], ["N", 0.1667, 0.1667, 0.366], ["N", 0.3333, 0.5, 0.366], ["N", 0.5, 0.8333, 0.366], ["N", 0.5, 0.3333, 0.366], ["N", 0.6667, 0.6667, 0.366], ["N", 0.8333, 1.0, 0.366], ["N", 0.6667, 0.1667, 0.366], ["N", 0.8333, 0.5, 0.366], ["N", 0.0, 0.8333, 0.366], ["N", 1.0, 0.3333, 0.366], ["H", 0.3333, 1.0, 0.3441], ["H", 0.1667, 0.1667, 0.3441], ["H", 0.3333, 0.5, 0.3441], ["H", 0.5, 0.8333, 0.3441], ["H", 0.6667, 0.6667, 0.3441], ["H", 0.6667, 0.1667, 0.3441], ["H", 0.8333, 0.5, 0.3441], ["H", 0.0, 0.8333, 0.3441], ["H", 1.0, 0.3333, 0.3441], ["Ga", 0.0016, 0.4944, 0.9954], ["Ga", 0.1632, 0.8308, 0.9976], ["Ga", 0.9993, 0.9982, 0.0038], ["Ga", 0.1626, 0.3242, 0.9989], ["Ga", 0.333, 0.6665, 0.007], ["Ga", 0.3288, 0.1652, 0.0021], ["Ga", 0.4987, 0.4998, 0.9995], ["Ga", 0.6621, 0.8318, 0.0019], ["Ga", 0.4966, 0.0034, 0.0012], ["Ga", 0.6685, 0.3352, 0.997], ["Ga", 0.835, 0.6684, 0.9978], ["Ga", 0.8322, 0.1642, 0.0008], ["N", 0.163, 0.6632, 0.0123], ["N", 0.3263, 0.9964, 0.014], ["N", 0.1656, 0.1669, 0.0162], ["N", 0.3283, 0.4957, 0.0133], ["N", 0.4956, 0.8355, 0.0157], ["N", 0.5002, 0.3326, 0.013], ["N", 0.6666, 0.665, 0.0135], ["N", 0.8304, 0.9972, 0.0148], ["N", 0.6669, 0.17, 0.0136], ["N", 0.8385, 0.5004, 0.0118], ["N", 0.9987, 0.8287, 0.0139], ["N", 0.001, 0.3324, 0.0129], ["Ga", 0.1636, 0.6659, 0.0556], ["Ga", 0.3317, 0.999, 0.0558], ["Ga", 0.167, 0.1673, 0.057], ["Ga", 0.3326, 0.4974, 0.0562], ["Ga", 0.5007, 0.835, 0.0573], ["Ga", 0.5012, 0.3333, 0.0553], ["Ga", 0.6676, 0.6661, 0.0555], ["Ga", 0.8331, 0.0002, 0.0565], ["Ga", 0.6672, 0.1684, 0.0555], ["Ga", 0.8343, 0.4999, 0.0543], ["Ga", 0.9995, 0.8315, 0.0557], ["Ga", 0.0006, 0.3341, 0.0551], ["N", 0.0, 0.5, 0.0696], ["N", 0.1667, 0.8333, 0.0696], ["N", 0.0, 0.0, 0.0696], ["N", 0.1667, 0.3333, 0.0696], ["N", 0.3333, 0.6667, 0.0696], ["N", 0.3333, 0.1667, 0.0696], ["N", 0.5, 0.5, 0.0696], ["N", 0.6667, 0.8333, 0.0696], ["N", 0.5, 0.0, 0.0696], ["N", 0.6667, 0.3333, 0.0696], ["N", 0.8333, 0.6667, 0.0696], ["N", 0.8333, 0.1667, 0.0696], ["Ga", 0.0, 0.5, 0.1116], ["Ga", 0.1667, 0.8333, 0.1116], ["Ga", 0.0, 0.0, 0.1116], ["Ga", 0.1667, 0.3333, 0.1116], ["Ga", 0.3333, 0.6667, 0.1116], ["Ga", 0.3333, 0.1667, 0.1116], ["Ga", 0.5, 0.5, 0.1116], ["Ga", 0.6667, 0.8333, 0.1116], ["Ga", 0.5, 0.0, 0.1116], ["Ga", 0.6667, 0.3333, 0.1116], ["Ga", 0.8333, 0.6667, 0.1116], ["Ga", 0.8333, 0.1667, 0.1116], ["N", 0.1667, 0.6667, 0.1254], ["N", 0.3333, 1.0, 0.1254], ["N", 0.1667, 0.1667, 0.1254], ["N", 0.3333, 0.5, 0.1254], ["N", 0.5, 0.8333, 0.1254], ["N", 0.5, 0.3333, 0.1254], ["N", 0.6667, 0.6667, 0.1254], ["N", 0.8333, 1.0, 0.1254], ["N", 0.6667, 0.1667, 0.1254], ["N", 0.8333, 0.5, 0.1254], ["N", 0.0, 0.8333, 0.1254], ["N", 1.0, 0.3333, 0.1254], ["Ga", 0.1667, 0.6667, 0.1675], ["Ga", 0.3333, 1.0, 0.1675], ["Ga", 0.1667, 0.1667, 0.1675], ["Ga", 0.3333, 0.5, 0.1675], ["Ga", 0.5, 0.8333, 0.1675], ["Ga", 0.5, 0.3333, 0.1675], ["Ga", 0.6667, 0.6667, 0.1675], ["Ga", 0.8333, 1.0, 0.1675], ["Ga", 0.6667, 0.1667, 0.1675], ["Ga", 0.8333, 0.5, 0.1675], ["Ga", 0.0, 0.8333, 0.1675], ["Ga", 1.0, 0.3333, 0.1675], ["N", 0.0, 0.5, 0.1812], ["N", 0.1667, 0.8333, 0.1812], ["N", 0.0, 0.0, 0.1812], ["N", 0.1667, 0.3333, 0.1812], ["N", 0.3333, 0.6667, 0.1812], ["N", 0.3333, 0.1667, 0.1812], ["N", 0.5, 0.5, 0.1812], ["N", 0.6667, 0.8333, 0.1812], ["N", 0.5, 0.0, 0.1812], ["N", 0.6667, 0.3333, 0.1812], ["N", 0.8333, 0.6667, 0.1812], ["N", 0.8333, 0.1667, 0.1812], ["Ga", 0.0, 0.5, 0.2233], ["Ga", 0.1667, 0.8333, 0.2233], ["Ga", 0.0, 0.0, 0.2233], ["Ga", 0.1667, 0.3333, 0.2233], ["Ga", 0.3333, 0.6667, 0.2233], ["Ga", 0.3333, 0.1667, 0.2233], ["Ga", 0.5, 0.5, 0.2233], ["Ga", 0.6667, 0.8333, 0.2233], ["Ga", 0.5, 0.0, 0.2233], ["Ga", 0.6667, 0.3333, 0.2233], ["Ga", 0.8333, 0.6667, 0.2233], ["Ga", 0.8333, 0.1667, 0.2233], ["N", 0.1667, 0.6667, 0.237], ["N", 0.3333, 1.0, 0.237], ["N", 0.1667, 0.1667, 0.237], ["N", 0.3333, 0.5, 0.237], ["N", 0.5, 0.8333, 0.237], ["N", 0.5, 0.3333, 0.237], ["N", 0.6667, 0.6667, 0.237], ["N", 0.8333, 1.0, 0.237], ["N", 0.6667, 0.1667, 0.237], ["N", 0.8333, 0.5, 0.237], ["N", 0.0, 0.8333, 0.237], ["N", 1.0, 0.3333, 0.237], ["H", 0.3333, 1.0, 0.259], ["H", 0.1667, 0.1667, 0.259], ["H", 0.3333, 0.5, 0.259], ["H", 0.5, 0.8333, 0.259], ["H", 0.6667, 0.6667, 0.259], ["H", 0.6667, 0.1667, 0.259], ["H", 0.8333, 0.5, 0.259], ["H", 0.0, 0.8333, 0.259], ["H", 1.0, 0.3333, 0.259], ["O", 0.4878, 0.9821, 0.9033], ["Y", 0.5731, 0.3405, 0.6706], ["Y", 0.5564, 0.585, 0.859], ["Y", 0.6253, 0.5853, 0.7391], ["Y", 0.2683, 0.616, 0.7308], ["O", 0.8015, 0.4274, 0.7002], ["O", 0.1841, 0.2547, 0.8183], ["O", 0.3415, 0.6699, 0.9259], ["Y", 0.3344, 0.9185, 0.8663], ["O", 0.5326, 0.0809, 0.8424], ["O", 0.5307, 0.4963, 0.646], ["Y", 0.6262, 0.9265, 0.7369], ["O", 0.1558, 0.5096, 0.8368], ["O", 0.0424, 0.2234, 0.8828], ["Y", 0.7144, 0.4985, 0.8082], ["B", 0.8923, 0.0664, 0.6468], ["Y", 0.3547, 0.4817, 0.7999], ["N", 0.3923, 0.1194, 0.7191], ["O", 0.9453, 0.5136, 0.8909], ["Y", 0.5696, 0.6779, 0.9309], ["O", 0.7719, 0.6913, 0.7773], ["O", 0.6162, 0.8296, 0.9648], ["O", 0.4736, 0.5018, 0.9609], ["O", 0.4934, 0.0286, 0.9626], ["N", 0.1355, 0.1992, 0.702], ["Y", 0.2468, 0.9453, 0.7494], ["O", 0.9463, 0.2816, 0.7932], ["O", 0.0295, 0.4808, 0.9554], ["O", 0.7624, 0.7117, 0.8415], ["O", 0.6238, 0.1283, 0.7293], ["N", 0.1415, 0.4054, 0.643], ["Y", 0.9987, 0.8178, 0.8391], ["O", 0.5312, 0.1046, 0.6822], ["Y", 0.7142, 0.8369, 0.8083], ["O", 0.6293, 0.9599, 0.7857], ["N", 0.5171, 0.7529, 0.6368], ["O", 0.784, 0.7122, 0.7047], ["O", 0.9747, 0.2985, 0.7081], ["Y", 0.9656, 0.8706, 0.9258], ["Y", 0.9685, 0.665, 0.7122], ["Y", 0.4798, 0.347, 0.9323], ["O", 0.9546, 0.9012, 0.797], ["Y", 0.567, 0.6663, 0.6781], ["B", 0.7568, 0.5195, 0.9534], ["B", 0.3645, 0.6826, 0.8963], ["N", 0.3368, 0.887, 0.6381], ["N", 0.2568, 0.676, 0.8784], ["O", 0.7362, 0.3465, 0.7828], ["Y", 0.8307, 0.3297, 0.7381], ["O", 0.9831, 0.9372, 0.8773], ["N", 0.8131, 0.346, 0.8483], ["Y", 0.2334, 0.6447, 0.6575], ["Y", 0.8352, 0.0138, 0.8791], ["O", 0.0341, 0.0102, 0.9653], ["O", 0.3404, 0.5694, 0.6876], ["Y", 0.9335, 0.9582, 0.7006], ["N", 0.9585, 0.9945, 0.6477], ["N", 0.8291, 0.6598, 0.9551], ["O", 0.5194, 0.695, 0.7356], ["O", 0.0938, 0.8975, 0.7028], ["Y", 0.0234, 0.2854, 0.8393], ["Y", 0.3404, 0.1629, 0.8094], ["B", 0.8853, 0.4381, 0.8687], ["Y", 0.6462, 0.003, 0.9375], ["N", 0.3485, 0.1986, 0.6484], ["O", 0.4957, 0.4374, 0.704], ["O", 0.0074, 0.5398, 0.7471], ["O", 0.3736, 0.835, 0.746], ["O", 0.7182, 0.3344, 0.6408], ["N", 0.4979, 0.6837, 0.8193], ["Y", 0.6139, 0.1955, 0.8819], ["Y", 0.3297, 0.0072, 0.9328], ["O", 0.8619, 0.0077, 0.7436], ["O", 0.1631, 0.8182, 0.958], ["O", 0.2975, 0.1645, 0.9622], ["O", 0.1673, 0.6843, 0.6979], ["O", 0.8303, 0.1585, 0.9615], ["Y", 0.2814, 0.0083, 0.6739], ["Y", 0.1302, 0.6585, 0.9225], ["O", 0.2551, 0.5926, 0.7795], ["O", 0.5003, 0.3988, 0.8297], ["O", 0.7817, 0.1597, 0.9039], ["O", 0.1476, 0.3341, 0.7444], ["B", 0.083, 0.2753, 0.717], ["N", 0.8168, 0.1312, 0.6435], ["Y", 0.3987, 0.8149, 0.7946], ["O", 0.0104, 0.5649, 0.6427], ["B", 0.5156, 0.1173, 0.7121], ["O", 0.1388, 0.1026, 0.9234], ["O", 0.2295, 0.7498, 0.831], ["O", 0.4932, 0.7071, 0.8872], ["B", 0.1511, 0.1387, 0.9531], ["O", 0.6691, 0.9008, 0.6905], ["Y", 0.9816, 0.2866, 0.931], ["Y", 0.2755, 0.3494, 0.667], ["Y", 0.036, 0.5238, 0.7931], ["O", 0.217, 0.0124, 0.8432], ["O", 0.7688, 0.8805, 0.9167], ["Y", 0.911, 0.3588, 0.6639], ["O", 0.1416, 0.2658, 0.9596], ["N", 0.6775, 0.38, 0.9561], ["O", 0.9381, 0.6258, 0.8153], ["O", 0.8225, 0.0547, 0.833], ["B", 0.2171, 0.6417, 0.8489], ["Y", 0.1948, 0.1356, 0.8787], ["Y", 0.026, 0.1382, 0.775], ["O", 0.5786, 0.5192, 0.9031], ["B", 0.9166, 0.7939, 0.7764], ["O", 0.16, 0.8568, 0.9018], ["Y", 0.587, 0.9703, 0.6572], ["Y", 0.7085, 0.162, 0.81], ["N", 0.4092, 0.1812, 0.8973], ["Y", 0.3293, 0.2751, 0.7338], ["O", 0.4697, 0.4231, 0.769], ["O", 0.2158, 0.1223, 0.7685], ["O", 0.0061, 0.792, 0.7571], ["O", 0.3565, 0.9938, 0.7905]]}, "structure_after_r2scan": {"lattice_angstrom": [[9.567, 5.524, 0.0], [-9.567, 5.524, 0.0], [0.0, 0.0, 46.528]], "sites_fractional": [["Ga", 0.0075, 0.5106, 0.6037], ["Ga", 0.193, 0.8409, 0.6057], ["Ga", 0.0006, 0.0016, 0.606], ["Ga", 0.16, 0.3467, 0.6058], ["Ga", 0.3685, 0.6805, 0.602], ["Ga", 0.3354, 0.1779, 0.6075], ["Ga", 0.5088, 0.5005, 0.6059], ["Ga", 0.6541, 0.8287, 0.6035], ["Ga", 0.4748, 0.9904, 0.6008], ["Ga", 0.6739, 0.3336, 0.6031], ["Ga", 0.8397, 0.6703, 0.5969], ["Ga", 0.8283, 0.1626, 0.6018], ["N", 0.1832, 0.6701, 0.5904], ["N", 0.3271, 0.014, 0.5872], ["N", 0.1639, 0.1745, 0.592], ["N", 0.343, 0.5014, 0.5901], ["N", 0.5064, 0.8477, 0.5847], ["N", 0.5072, 0.3366, 0.5903], ["N", 0.6708, 0.6693, 0.5899], ["N", 0.8303, 0.9935, 0.5897], ["N", 0.6577, 0.1586, 0.5902], ["N", 0.8381, 0.5037, 0.5884], ["N", 0.0126, 0.8373, 0.5928], ["N", 0.9906, 0.3354, 0.5889], ["Ga", 0.1695, 0.6673, 0.5481], ["Ga", 0.3326, 0.0026, 0.5466], ["Ga", 0.1673, 0.1685, 0.5493], ["Ga", 0.3343, 0.4993, 0.548], ["Ga", 0.5004, 0.8349, 0.5448], ["Ga", 0.4998, 0.3329, 0.5484], ["Ga", 0.6649, 0.6664, 0.5471], ["Ga", 0.8327, 0.9986, 0.5478], ["Ga", 0.6649, 0.1646, 0.5476], ["Ga", 0.8338, 0.4986, 0.5465], ["Ga", 0.0046, 0.8368, 0.5478], ["Ga", 0.9995, 0.3337, 0.5474], ["N", 0.0, 0.5, 0.5335], ["N", 0.1667, 0.8333, 0.5335], ["N", 0.0, 0.0, 0.5335], ["N", 0.1667, 0.3333, 0.5335], ["N", 0.3333, 0.6667, 0.5335], ["N", 0.3333, 0.1667, 0.5335], ["N", 0.5, 0.5, 0.5335], ["N", 0.6667, 0.8333, 0.5335], ["N", 0.5, 0.0, 0.5335], ["N", 0.6667, 0.3333, 0.5335], ["N", 0.8333, 0.6667, 0.5335], ["N", 0.8333, 0.1667, 0.5335], ["Ga", 0.0, 0.5, 0.4914], ["Ga", 0.1667, 0.8333, 0.4914], ["Ga", 0.0, 0.0, 0.4914], ["Ga", 0.1667, 0.3333, 0.4914], ["Ga", 0.3333, 0.6667, 0.4914], ["Ga", 0.3333, 0.1667, 0.4914], ["Ga", 0.5, 0.5, 0.4914], ["Ga", 0.6667, 0.8333, 0.4914], ["Ga", 0.5, 0.0, 0.4914], ["Ga", 0.6667, 0.3333, 0.4914], ["Ga", 0.8333, 0.6667, 0.4914], ["Ga", 0.8333, 0.1667, 0.4914], ["N", 0.1667, 0.6667, 0.4776], ["N", 0.3333, 1.0, 0.4776], ["N", 0.1667, 0.1667, 0.4776], ["N", 0.3333, 0.5, 0.4776], ["N", 0.5, 0.8333, 0.4776], ["N", 0.5, 0.3333, 0.4776], ["N", 0.6667, 0.6667, 0.4776], ["N", 0.8333, 1.0, 0.4776], ["N", 0.6667, 0.1667, 0.4776], ["N", 0.8333, 0.5, 0.4776], ["N", 0.0, 0.8333, 0.4776], ["N", 1.0, 0.3333, 0.4776], ["Ga", 0.1667, 0.6667, 0.4356], ["Ga", 0.3333, 1.0, 0.4356], ["Ga", 0.1667, 0.1667, 0.4356], ["Ga", 0.3333, 0.5, 0.4356], ["Ga", 0.5, 0.8333, 0.4356], ["Ga", 0.5, 0.3333, 0.4356], ["Ga", 0.6667, 0.6667, 0.4356], ["Ga", 0.8333, 1.0, 0.4356], ["Ga", 0.6667, 0.1667, 0.4356], ["Ga", 0.8333, 0.5, 0.4356], ["Ga", 0.0, 0.8333, 0.4356], ["Ga", 1.0, 0.3333, 0.4356], ["N", 0.0, 0.5, 0.4218], ["N", 0.1667, 0.8333, 0.4218], ["N", 0.0, 0.0, 0.4218], ["N", 0.1667, 0.3333, 0.4218], ["N", 0.3333, 0.6667, 0.4218], ["N", 0.3333, 0.1667, 0.4218], ["N", 0.5, 0.5, 0.4218], ["N", 0.6667, 0.8333, 0.4218], ["N", 0.5, 0.0, 0.4218], ["N", 0.6667, 0.3333, 0.4218], ["N", 0.8333, 0.6667, 0.4218], ["N", 0.8333, 0.1667, 0.4218], ["Ga", 0.0, 0.5, 0.3797], ["Ga", 0.1667, 0.8333, 0.3797], ["Ga", 0.0, 0.0, 0.3797], ["Ga", 0.1667, 0.3333, 0.3797], ["Ga", 0.3333, 0.6667, 0.3797], ["Ga", 0.3333, 0.1667, 0.3797], ["Ga", 0.5, 0.5, 0.3797], ["Ga", 0.6667, 0.8333, 0.3797], ["Ga", 0.5, 0.0, 0.3797], ["Ga", 0.6667, 0.3333, 0.3797], ["Ga", 0.8333, 0.6667, 0.3797], ["Ga", 0.8333, 0.1667, 0.3797], ["N", 0.1667, 0.6667, 0.366], ["N", 0.3333, 1.0, 0.366], ["N", 0.1667, 0.1667, 0.366], ["N", 0.3333, 0.5, 0.366], ["N", 0.5, 0.8333, 0.366], ["N", 0.5, 0.3333, 0.366], ["N", 0.6667, 0.6667, 0.366], ["N", 0.8333, 1.0, 0.366], ["N", 0.6667, 0.1667, 0.366], ["N", 0.8333, 0.5, 0.366], ["N", 0.0, 0.8333, 0.366], ["N", 1.0, 0.3333, 0.366], ["H", 0.3333, 1.0, 0.3441], ["H", 0.1667, 0.1667, 0.3441], ["H", 0.3333, 0.5, 0.3441], ["H", 0.5, 0.8333, 0.3441], ["H", 0.6667, 0.6667, 0.3441], ["H", 0.6667, 0.1667, 0.3441], ["H", 0.8333, 0.5, 0.3441], ["H", 0.0, 0.8333, 0.3441], ["H", 1.0, 0.3333, 0.3441], ["Ga", 0.0049, 0.4933, 0.9954], ["Ga", 0.1626, 0.8288, 0.9971], ["Ga", 0.9995, 0.9969, 0.0035], ["Ga", 0.161, 0.3209, 0.9973], ["Ga", 0.3341, 0.6654, 0.0064], ["Ga", 0.3295, 0.1643, 0.0021], ["Ga", 0.4978, 0.4982, 0.9995], ["Ga", 0.6626, 0.8311, 0.0025], ["Ga", 0.4953, 0.0011, 0.0009], ["Ga", 0.6674, 0.3328, 0.9968], ["Ga", 0.8325, 0.6651, 0.9981], ["Ga", 0.8302, 0.1623, 0.9999], ["N", 0.1642, 0.6629, 0.0124], ["N", 0.3255, 0.9948, 0.0139], ["N", 0.1659, 0.1663, 0.0158], ["N", 0.3266, 0.4931, 0.0129], ["N", 0.4955, 0.8348, 0.0158], ["N", 0.5007, 0.3318, 0.0132], ["N", 0.6657, 0.6633, 0.0139], ["N", 0.8316, 0.9974, 0.0146], ["N", 0.6655, 0.1679, 0.0133], ["N", 0.8387, 0.4982, 0.0114], ["N", 0.9976, 0.8262, 0.0137], ["N", 0.0005, 0.3291, 0.0124], ["Ga", 0.1639, 0.6661, 0.0554], ["Ga", 0.3316, 0.9987, 0.0556], ["Ga", 0.167, 0.1676, 0.0567], ["Ga", 0.332, 0.4969, 0.0559], ["Ga", 0.5003, 0.835, 0.0572], ["Ga", 0.5012, 0.3332, 0.0552], ["Ga", 0.6674, 0.6658, 0.0556], ["Ga", 0.8334, 0.0006, 0.0562], ["Ga", 0.667, 0.1681, 0.0553], ["Ga", 0.8343, 0.4995, 0.0541], ["Ga", 0.9995, 0.8312, 0.0555], ["Ga", 0.0006, 0.3334, 0.0547], ["N", 0.0, 0.5, 0.0696], ["N", 0.1667, 0.8333, 0.0696], ["N", 0.0, 0.0, 0.0696], ["N", 0.1667, 0.3333, 0.0696], ["N", 0.3333, 0.6667, 0.0696], ["N", 0.3333, 0.1667, 0.0696], ["N", 0.5, 0.5, 0.0696], ["N", 0.6667, 0.8333, 0.0696], ["N", 0.5, 0.0, 0.0696], ["N", 0.6667, 0.3333, 0.0696], ["N", 0.8333, 0.6667, 0.0696], ["N", 0.8333, 0.1667, 0.0696], ["Ga", 0.0, 0.5, 0.1116], ["Ga", 0.1667, 0.8333, 0.1116], ["Ga", 0.0, 0.0, 0.1116], ["Ga", 0.1667, 0.3333, 0.1116], ["Ga", 0.3333, 0.6667, 0.1116], ["Ga", 0.3333, 0.1667, 0.1116], ["Ga", 0.5, 0.5, 0.1116], ["Ga", 0.6667, 0.8333, 0.1116], ["Ga", 0.5, 0.0, 0.1116], ["Ga", 0.6667, 0.3333, 0.1116], ["Ga", 0.8333, 0.6667, 0.1116], ["Ga", 0.8333, 0.1667, 0.1116], ["N", 0.1667, 0.6667, 0.1254], ["N", 0.3333, 1.0, 0.1254], ["N", 0.1667, 0.1667, 0.1254], ["N", 0.3333, 0.5, 0.1254], ["N", 0.5, 0.8333, 0.1254], ["N", 0.5, 0.3333, 0.1254], ["N", 0.6667, 0.6667, 0.1254], ["N", 0.8333, 1.0, 0.1254], ["N", 0.6667, 0.1667, 0.1254], ["N", 0.8333, 0.5, 0.1254], ["N", 0.0, 0.8333, 0.1254], ["N", 1.0, 0.3333, 0.1254], ["Ga", 0.1667, 0.6667, 0.1675], ["Ga", 0.3333, 1.0, 0.1675], ["Ga", 0.1667, 0.1667, 0.1675], ["Ga", 0.3333, 0.5, 0.1675], ["Ga", 0.5, 0.8333, 0.1675], ["Ga", 0.5, 0.3333, 0.1675], ["Ga", 0.6667, 0.6667, 0.1675], ["Ga", 0.8333, 1.0, 0.1675], ["Ga", 0.6667, 0.1667, 0.1675], ["Ga", 0.8333, 0.5, 0.1675], ["Ga", 0.0, 0.8333, 0.1675], ["Ga", 1.0, 0.3333, 0.1675], ["N", 0.0, 0.5, 0.1812], ["N", 0.1667, 0.8333, 0.1812], ["N", 0.0, 0.0, 0.1812], ["N", 0.1667, 0.3333, 0.1812], ["N", 0.3333, 0.6667, 0.1812], ["N", 0.3333, 0.1667, 0.1812], ["N", 0.5, 0.5, 0.1812], ["N", 0.6667, 0.8333, 0.1812], ["N", 0.5, 0.0, 0.1812], ["N", 0.6667, 0.3333, 0.1812], ["N", 0.8333, 0.6667, 0.1812], ["N", 0.8333, 0.1667, 0.1812], ["Ga", 0.0, 0.5, 0.2233], ["Ga", 0.1667, 0.8333, 0.2233], ["Ga", 0.0, 0.0, 0.2233], ["Ga", 0.1667, 0.3333, 0.2233], ["Ga", 0.3333, 0.6667, 0.2233], ["Ga", 0.3333, 0.1667, 0.2233], ["Ga", 0.5, 0.5, 0.2233], ["Ga", 0.6667, 0.8333, 0.2233], ["Ga", 0.5, 0.0, 0.2233], ["Ga", 0.6667, 0.3333, 0.2233], ["Ga", 0.8333, 0.6667, 0.2233], ["Ga", 0.8333, 0.1667, 0.2233], ["N", 0.1667, 0.6667, 0.237], ["N", 0.3333, 1.0, 0.237], ["N", 0.1667, 0.1667, 0.237], ["N", 0.3333, 0.5, 0.237], ["N", 0.5, 0.8333, 0.237], ["N", 0.5, 0.3333, 0.237], ["N", 0.6667, 0.6667, 0.237], ["N", 0.8333, 1.0, 0.237], ["N", 0.6667, 0.1667, 0.237], ["N", 0.8333, 0.5, 0.237], ["N", 0.0, 0.8333, 0.237], ["N", 1.0, 0.3333, 0.237], ["H", 0.3333, 1.0, 0.259], ["H", 0.1667, 0.1667, 0.259], ["H", 0.3333, 0.5, 0.259], ["H", 0.5, 0.8333, 0.259], ["H", 0.6667, 0.6667, 0.259], ["H", 0.6667, 0.1667, 0.259], ["H", 0.8333, 0.5, 0.259], ["H", 0.0, 0.8333, 0.259], ["H", 1.0, 0.3333, 0.259], ["O", 0.4828, 0.9783, 0.9021], ["Y", 0.5746, 0.3394, 0.6709], ["Y", 0.5536, 0.5875, 0.8587], ["Y", 0.6261, 0.5842, 0.7384], ["Y", 0.2658, 0.6045, 0.7309], ["O", 0.7999, 0.4229, 0.7018], ["O", 0.1827, 0.2347, 0.819], ["O", 0.386, 0.6991, 0.9254], ["Y", 0.3343, 0.9047, 0.8648], ["O", 0.5295, 0.0837, 0.8413], ["O", 0.5358, 0.4969, 0.6457], ["Y", 0.6278, 0.9228, 0.737], ["O", 0.1778, 0.4916, 0.8374], ["O", 0.0358, 0.2006, 0.8838], ["Y", 0.7024, 0.4943, 0.8055], ["B", 0.8963, 0.0682, 0.647], ["Y", 0.3514, 0.4717, 0.801], ["N", 0.3954, 0.1179, 0.7192], ["O", 0.9784, 0.4611, 0.8967], ["Y", 0.6007, 0.6814, 0.9326], ["O", 0.7725, 0.6903, 0.7762], ["O", 0.6168, 0.8259, 0.9657], ["O", 0.4782, 0.5013, 0.961], ["O", 0.488, 0.0192, 0.9621], ["N", 0.1366, 0.1944, 0.7029], ["Y", 0.2468, 0.9412, 0.7491], ["O", 0.9486, 0.2744, 0.794], ["O", 0.0468, 0.4819, 0.9564], ["O", 0.7587, 0.7109, 0.8413], ["O", 0.6251, 0.1226, 0.7287], ["N", 0.1438, 0.403, 0.6432], ["Y", 0.9928, 0.808, 0.8386], ["O", 0.5329, 0.1054, 0.6816], ["Y", 0.7147, 0.835, 0.8077], ["O", 0.6273, 0.956, 0.7854], ["N", 0.5197, 0.7561, 0.6366], ["O", 0.7848, 0.7086, 0.7041], ["O", 0.977, 0.2955, 0.7097], ["Y", 0.9785, 0.8593, 0.927], ["Y", 0.9655, 0.6575, 0.7136], ["Y", 0.4707, 0.3422, 0.9315], ["O", 0.9543, 0.8972, 0.7968], ["Y", 0.5687, 0.6649, 0.6778], ["B", 0.751, 0.5123, 0.9537], ["B", 0.4116, 0.7106, 0.8958], ["N", 0.335, 0.8851, 0.6378], ["N", 0.295, 0.6685, 0.8771], ["O", 0.7284, 0.3334, 0.7843], ["Y", 0.8297, 0.324, 0.7399], ["O", 0.9821, 0.9182, 0.8781], ["N", 0.8342, 0.3314, 0.8512], ["Y", 0.2334, 0.6402, 0.6576], ["Y", 0.8236, 0.9841, 0.8803], ["O", 0.0394, 0.0047, 0.9655], ["O", 0.3433, 0.5679, 0.6872], ["Y", 0.9373, 0.9541, 0.701], ["N", 0.9595, 0.9932, 0.6476], ["N", 0.8179, 0.6528, 0.9554], ["O", 0.5191, 0.6923, 0.7347], ["O", 0.0963, 0.8892, 0.7018], ["Y", 0.023, 0.2667, 0.8404], ["Y", 0.3409, 0.1496, 0.8106], ["B", 0.9081, 0.4031, 0.8735], ["Y", 0.6365, 0.9891, 0.937], ["N", 0.3491, 0.1984, 0.6481], ["O", 0.4952, 0.4349, 0.7038], ["O", 0.9975, 0.5334, 0.7503], ["O", 0.3686, 0.8265, 0.7446], ["O", 0.721, 0.3358, 0.6412], ["N", 0.4969, 0.6788, 0.8183], ["Y", 0.6114, 0.1869, 0.8819], ["Y", 0.3296, 0.0034, 0.9315], ["O", 0.8629, 0.0006, 0.7441], ["O", 0.1606, 0.8118, 0.9573], ["O", 0.3016, 0.1628, 0.9624], ["O", 0.1469, 0.6494, 0.6979], ["O", 0.8211, 0.1544, 0.9608], ["Y", 0.2849, 0.009, 0.6736], ["Y", 0.1621, 0.652, 0.9234], ["O", 0.2537, 0.5835, 0.7794], ["O", 0.4995, 0.3993, 0.8294], ["O", 0.7733, 0.1383, 0.903], ["O", 0.1529, 0.3319, 0.7451], ["B", 0.0848, 0.2709, 0.7182], ["N", 0.8222, 0.1349, 0.6438], ["Y", 0.3957, 0.8042, 0.7935], ["O", 0.0104, 0.5613, 0.6421], ["B", 0.5181, 0.1154, 0.7119], ["O", 0.1495, 0.0865, 0.9235], ["O", 0.2306, 0.7259, 0.8312], ["O", 0.5503, 0.7568, 0.8878], ["B", 0.1543, 0.1308, 0.9528], ["O", 0.6744, 0.9005, 0.6907], ["Y", 0.9722, 0.2769, 0.9291], ["Y", 0.2751, 0.3458, 0.6678], ["Y", 0.0372, 0.5162, 0.7959], ["O", 0.2135, 0.9962, 0.8433], ["O", 0.7946, 0.8824, 0.921], ["Y", 0.914, 0.3619, 0.6654], ["O", 0.1402, 0.2571, 0.9577], ["N", 0.6726, 0.3726, 0.9555], ["O", 0.9281, 0.6142, 0.8153], ["O", 0.8217, 0.0423, 0.8334], ["B", 0.2401, 0.6265, 0.8487], ["Y", 0.1916, 0.1223, 0.8784], ["Y", 0.0302, 0.1316, 0.7757], ["O", 0.5652, 0.5132, 0.902], ["B", 0.9164, 0.7933, 0.7756], ["O", 0.169, 0.8356, 0.9007], ["Y", 0.5946, 0.9724, 0.658], ["Y", 0.7115, 0.1553, 0.811], ["N", 0.41, 0.1795, 0.8965], ["Y", 0.3342, 0.273, 0.7345], ["O", 0.4793, 0.4249, 0.7692], ["O", 0.2214, 0.1189, 0.7686], ["O", 0.0055, 0.7947, 0.7559], ["O", 0.3433, 0.9739, 0.791]]}, "definitions": "The barrier for holes is the channel's valence edge less the insulator's, and that for electrons is the insulator's conduction edge less the channel's. By our own rule, the glass's valence edge passes over one filled level for every 20 anions, which in oxides usually puts it 0.2 to 0.7 eV under the highest, and with nitrogen can put it further. Its conduction edge passes over up to as many empty levels that are spread over fewer than ten atoms.", "run_times": ["r²SCAN and HSE06 on the channel's crystal (4 atoms): 11 s on 16 vCPUs (Intel Xeon).", "melt, quench and vibrations of the glass with PET-MAD, 6 runs (104 atoms): 889 to 1,071 s each on 4 vCPUs (Intel Xeon).", "r²SCAN relaxation of the glass in the DFT code, 6 runs (104 atoms): 426 to 1,480 s each on 16 vCPUs (Intel Xeon).", "levels of the glass in the DFT code, once with HSE06 and twice with dielectric-dependent PBE0, 6 runs (104 atoms): 268 to 472 s each on 16 vCPUs (Intel Xeon).", "melt and quench of the insulator on the channel with PET-MAD, 10 runs (285 atoms): 493 to 1,374 s each on 16 vCPUs (AMD EPYC, Intel Xeon).", "r²SCAN relaxation of the stack in the DFT code, 10 runs (375 atoms): 441 to 1,314 s each on 16 vCPUs (Intel Xeon)."]}